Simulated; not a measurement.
{"formula": "Sr4Ru4O11", "space_group": "Pm", "property": "orbital make-up of the electronic states", "method": {"name": "r²SCAN, with Löwdin's projections of the states", "program": "our DFT code", "known_error": "In our tests on 61 crystals, our DFT code and VASP agreed within 0.05 eV on a centre and 1 point on a share nine times in ten, but another choice of orbitals often changes a share by 10 to 60% of itself, and typically moves a centre by 0.1 eV, or by 0.3 for an early metal's d and 0.7 for a metal's p."}, "notes": ["Our DFT code projects the states on free atoms' orbitals, made orthogonal by Löwdin's method, and our own script averages over energy, so counts and shares are approximate.", "A shell's centre is the mean energy of the middle 80% of its filled states, over all its element's atoms, and its marks are the means around their 10% and 90% points. Its count includes its share of the bonds, so a formally empty shell has one too.", "What a shell has below the lowest energy that is counted, as in the 2s bands of N, O and F, is left out, so its count can be short.", "Energies are from the Fermi level, and states are counted down to −12 eV. A shell may have gaps between its marks, so its centre is a mean and needn't be a level. Weight in a distant band can pull a mark far out, and the centre too.", "Densities of states are of both spins, and are converged to about 5%, except beside narrow peaks and in dips. Those at the Fermi level are averaged over about 0.1 eV, so beside a steep edge they take in its tail.", "The rest of the states lies in shells that aren't named, such as most elements' outer s, or in no orbital, as between the atoms. Most metals' empty p shells aren't projected on, so their neighbours' counts and shares take in part of that weight.", "The empty d shell of Sr is projected on for the shares, and not for the counts.", "The d shell of Sr is wide enough to take in part of the neighbours' states, so its weight at the Fermi level can be too high.", "The remaining notes are on the crystal's structure and ground state.", "Without a U, r²SCAN can turn an insulating oxide or halide with moments into a metal.", "r²SCAN can give a metal moments that are too large, or that the real one lacks, and can choose the wrong order."], "caution": "The crystal's structure or ground state is in some doubt; see the notes after the results.", "values": {"filled_shells": {"Ru 4d": {"electrons_per_atom": 6.1, "centre_eV": -3.75, "lower_mark_eV": -7.1, "upper_mark_eV": -0.6}, "O 2p": {"electrons_per_atom": 5.0, "centre_eV": -4.57, "lower_mark_eV": -7.0, "upper_mark_eV": -2.0}}, "states_at_the_fermi_level_per_eV_per_atom": 0.34, "mean_states_per_eV_per_atom_in_ranges_from_the_fermi_level": {"−1.5 to 0 eV": 0.47, "−0.3 to 0 eV": 0.23, "0 to 0.3 eV": 0.33, "0 to 1.5 eV": 0.37}, "shares_at_the_fermi_level_percent": {"Ru 4d": 66, "O 2p": 28, "Sr 4d": 3, "the rest": 3}, "states_at_the_fermi_level_per_eV_per_atom_of_its_element": {"Sr 4d": 0.052, "Ru 4d": 1.08, "O 2p": 0.16}}, "structure": {"cell": {"a": 5.55, "b": 7.868, "c": 5.564, "beta": 90.17}, "sites": [["Sr", "1a", 0, 0, 0], ["Sr", "1a", 0.5003, 0, 0.4877], ["Sr", "1b", 0.0438, 0.5, 0.9835], ["Sr", "1b", 0.5416, 0.5, 0.4821], ["Ru", "2c", 0.0206, 0.2531, 0.4913], ["Ru", "2c", 0.5211, 0.2559, 0.9883], ["O", "1a", 0.0295, 0, 0.5505], ["O", "1a", 0.5175, 0, 0.9432], ["O", "1b", 0.0088, 0.5, 0.4276], ["O", "2c", 0.2438, 0.2343, 0.2113], ["O", "2c", 0.3006, 0.2892, 0.7154], ["O", "2c", 0.7401, 0.2287, 0.2684], ["O", "2c", 0.7939, 0.2843, 0.7699]], "relaxed_in": "r²SCAN", "starting_structure": "a calculated one from the Open Quantum Materials Database"}, "ground_state": {"method": "r²SCAN", "program": "our DFT code", "energy_above_hull_meV_per_atom": 103, "magnetic_order": "ferromagnetic"}, "notes_on_the_results": {"notes": ["Within 1.5 eV of the Fermi level the density of states, per eV and atom and averaged over about 0.1 eV, is highest (0.64) at −0.85 eV. It stays above half of that from −1.63 to −0.43 eV, which reaches beyond those 1.5 eV. Within 1.5 eV of the Fermi level it is lowest (0.13) at +1.40 eV.", "The remaining notes are on the crystal's structure and ground state.", "Another structure of this formula, one built by analogy with a form of Sr₄Fe₄O₁₁, in space group Cmmm, lies 14 meV per atom below the crystal.", "The ground state leaves out spin–orbit coupling, which is strong on Ru, and can change or remove the moments, and with them the order and any gap."]}, "run_times": {"this_property": ["Our DFT code, r²SCAN single point with density of states, 2 runs (19 atoms, 245 k-points, 1,296-point k-mesh for the density of states, spin-polarised): 4.4 to 5.0 min each on 16 vCPUs (AMD EPYC).", "Of these, the runs added for the analysis of the shells (methods run: r²SCAN) used 79 vCPU-minutes.", "Of these, the runs added for the analysis of the Fermi level (methods run: r²SCAN) used 71 vCPU-minutes.", "A calculation may also rest on runs that weren't added for it."]}}